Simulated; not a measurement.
{"material": "amorphous Ge₂₂Sb₂₀Te₄₈Se₁₀", "family": "selector and phase-change alloys", "design": {"base": "Te", "second": "Sb", "second_percent": 20, "third": "Ge", "third_percent": 22, "fourth": "Se", "fourth_percent": 10}, "nominal_atomic_percent": {"Ge": 22.0, "Sb": 20.0, "Se": 10.0, "Te": 48.0}, "method": "One cell of this glass, which learned potentials quenched from the melt and DFT then relaxed. One cell's values scatter about the glass's. The melts were cooled under a load, which was chosen to bring six trial glasses near their measured densities. So fast a quench leaves more disorder than a real glass has, and the composition may really crystallise or unmix. VASP then calculated the cells in r²SCAN+rVV10 at one k-point, without spin. A cell counts as relaxed if no force is over 0.15 eV/Å. A learned potential proposes how the ions follow a strain or a field, and directions in which it slides are pinned. That can leave one cell's modulus a fifth too high. The moduli are Voigt's averages, an upper bound. Neighbours are counted within 0.4 Å of the sum of their covalent radii but not across four-membered rings, and their means are over the atoms. The mean bond length averages each kind of bond's median. The formation energy is from the elements' crystals and molecules, whose runs had their own cutoff and k-meshes, with no correction. The electrons' responses are plain r²SCAN's. The spectrum is of independent electrons on a finer mesh, with the empty bands raised by HSE06's shift. Tauc's line is fitted where α is 100,000 to 400,000 per cm. The index is at 1550 nm, from that spectrum alone. The index leaves out the defects' absorption, below the Tauc gap or under 0.25 eV in r²SCAN. A nearly gapless cell's index can be a fifth from the others'.", "check_against_measurements": {"summary": "Against measurements on chalcogenide films and glasses, this method's mean error, and its root-mean-square error in a change, were: density 3% low and 4% (32 cases, and 1 with no value); Young's modulus 14% low and 20% (32 cases); index 7% high and 11% (18 cases); dielectric constant κ 4% high and 24% (8 cases, and 2 with no value); Tauc gap 22% low and 29% (27 cases). Over amorphous materials of all sorts, they were 1% high and 2% for 50 bond lengths, and 1% high and 13% for 53 coordination numbers. Between like materials the Tauc gap did no better than predicting no change. There were too few cases to judge dielectric constant κ. No formation energy or thermal conductivity was compared.", "properties": {"density": {"bar": "met", "least_change_taken_as_resolved": "10%"}, "Young's modulus": {"bar": "missed, with an error in a change of 20%, against a bar of 13% and 44% for predicting no change", "least_change_taken_as_resolved": "22%"}, "refractive index": {"bar": "missed, with an error in a change of 11%, against a bar of 3.5% and 22% for predicting no change", "least_change_taken_as_resolved": "13%"}, "mean bond length": {"bar": "missed, with an error in a change of 2.7% among films, against a bar of 2% and 22% for predicting no change", "least_change_taken_as_resolved": "4%"}, "mean coordination number": {"bar": "missed, with an error in a change of 13% (15% among films), against a bar of 10% and 69% for predicting no change", "least_change_taken_as_resolved": "17%"}}, "failed": {"Tauc gap, between like materials": "an error in a change of 29%, against a bar of 9% and 24% for predicting no change"}}, "atoms_in_the_cell": {"Ge": 22, "Sb": 20, "Se": 10, "Te": 48}, "density_g_per_cm3": 5.497, "youngs_modulus_gpa": 22.975, "mean_coordination": 2.66, "mean_bond_length_angstrom": 2.73, "formation_energy_ev_per_atom": 0.0, "static_dielectric_constant": 27.252, "refractive_index": 4.263, "tauc_gap_ev": 0.764, "bulk_modulus_gpa": 17.01, "shear_modulus_gpa": 9.011, "electronic_dielectric_constant": 15.411, "hse06_gap_between_levels_at_gamma_ev": 0.983, "failures": [], "structure_from_the_learned_potential": {"cubic_cell_side_angstrom": 14.845, "positions_angstrom": {"Ge": [[4.884, 0.256, 4.743], [2.483, 14.232, 10.068], [5.848, 6.286, 2.765], [11.92, 7.105, 3.55], [5.225, 3.805, 8.032], [11.778, 2.936, 5.035], [3.23, 3.946, 14.833], [14.641, 11.222, 10.44], [8.493, 8.135, 8.694], [0.198, 6.363, 1.519], [6.177, 13.127, 1.337], [5.522, 2.649, 14.533], [14.368, 7.523, 9.262], [4.403, 4.505, 11.523], [10.163, 13.352, 0.48], [0.547, 2.616, 2.273], [13.093, 0.126, 11.152], [5.704, 7.692, 6.592], [10.806, 5.473, 10.794], [8.74, 5.539, 5.853], [12.138, 7.557, 10.42], [13.751, 0.938, 7.439]], "Sb": [[9.975, 10.075, 3.234], [7.237, 0.14, 6.134], [14.136, 14.291, 13.588], [0.211, 11.324, 3.651], [12.572, 3.301, 13.616], [9.341, 4.164, 2.051], [9.775, 12.079, 6.301], [8.434, 1.284, 14.377], [2.024, 9.271, 7.736], [12.571, 3.66, 9.826], [6.14, 1.091, 11.249], [13.573, 9.936, 0.977], [13.759, 13.172, 6.865], [6.091, 12.873, 7.708], [6.087, 8.056, 11.781], [4.992, 9.55, 0.625], [10.177, 10.415, 11.534], [2.666, 14.426, 1.602], [14.721, 5.275, 5.708], [2.884, 8.541, 3.842]], "Se": [[12.373, 9.119, 12.203], [11.63, 9.096, 4.966], [1.504, 2.18, 14.828], [2.286, 10.714, 5.219], [11.341, 1.808, 11.382], [14.308, 9.002, 7.353], [4.613, 5.646, 9.439], [8.256, 8.202, 6.354], [7.656, 12.589, 4.901], [14.416, 7.773, 3.345]], "Te": [[2.671, 6.865, 6.115], [7.152, 2.199, 8.788], [2.558, 5.374, 2.184], [11.2, 1.067, 0.676], [4.426, 10.1, 12.762], [8.69, 13.987, 12.705], [11.62, 12.394, 2.845], [10.814, 9.355, 8.881], [7.453, 10.987, 0.689], [14.148, 4.94, 11.797], [6.554, 3.556, 2.026], [10.403, 5.108, 13.401], [12.457, 12.042, 13.914], [0.375, 5.157, 8.504], [5.207, 13.289, 10.425], [8.497, 5.681, 9.525], [8.747, 13.056, 8.742], [0.097, 2.362, 5.566], [6.165, 7.064, 0.211], [3.265, 0.149, 6.897], [6.027, 5.029, 5.786], [3.712, 1.905, 3.132], [1.593, 11.441, 1.243], [0.1, 1.381, 9.721], [11.867, 5.473, 6.056], [11.191, 1.593, 7.382], [5.648, 8.999, 4.178], [4.477, 12.813, 3.405], [11.29, 14.249, 5.169], [2.922, 2.869, 7.153], [0.662, 14.057, 4.428], [1.366, 12.274, 8.432], [3.471, 2.07, 11.322], [8.622, 6.632, 3.307], [1.322, 12.757, 12.239], [2.747, 5.797, 13.005], [8.68, 8.44, 12.887], [13.877, 0.252, 2.283], [13.295, 4.377, 1.578], [12.311, 12.939, 9.677], [4.548, 13.924, 14.348], [6.722, 4.205, 12.649], [6.582, 9.67, 9.526], [8.012, 14.806, 2.052], [0.057, 7.902, 14.282], [1.501, 8.525, 10.631], [10.978, 8.707, 0.951], [9.111, 2.82, 4.514]]}}, "structure_relaxed_by_dft": {"cubic_cell_side_angstrom": 14.899, "positions_angstrom": {"Ge": [[4.806, 0.237, 4.716], [2.606, 14.505, 10.101], [5.578, 6.452, 2.784], [11.931, 6.897, 3.634], [5.544, 3.78, 8.133], [12.034, 3.069, 5.029], [3.0, 3.402, 14.518], [14.83, 11.383, 10.525], [8.688, 8.308, 8.683], [0.26, 6.207, 1.537], [6.197, 13.322, 1.375], [5.687, 2.741, 14.586], [14.541, 7.568, 9.233], [4.436, 4.456, 11.567], [10.098, 13.156, 0.684], [0.261, 2.292, 1.945], [13.193, 0.246, 11.304], [5.78, 7.77, 6.692], [10.957, 5.604, 10.722], [8.904, 5.62, 5.858], [12.261, 7.677, 10.231], [13.872, 0.872, 7.471]], "Sb": [[9.911, 9.87, 3.182], [7.228, 0.12, 5.933], [14.13, 14.288, 13.784], [0.015, 11.354, 3.544], [12.424, 3.425, 13.597], [9.183, 4.451, 1.986], [9.76, 12.112, 6.416], [8.256, 1.702, 14.705], [2.129, 9.421, 7.715], [12.744, 3.726, 9.828], [6.219, 1.184, 11.311], [13.449, 9.626, 1.065], [13.895, 13.126, 6.9], [6.104, 13.047, 7.727], [6.308, 8.172, 11.84], [5.012, 9.775, 0.555], [10.575, 10.619, 11.848], [2.53, 14.38, 1.674], [0.02, 5.207, 5.852], [2.897, 8.473, 3.858]], "Se": [[12.635, 9.062, 12.129], [11.627, 8.99, 4.914], [0.892, 1.403, 14.518], [2.115, 10.681, 5.067], [11.372, 1.893, 11.322], [14.485, 8.996, 7.308], [4.714, 5.598, 9.489], [8.277, 8.308, 6.348], [7.655, 12.567, 4.956], [14.399, 7.6, 3.34]], "Te": [[2.742, 6.893, 6.161], [7.483, 2.185, 8.878], [2.467, 5.018, 2.141], [11.529, 0.581, 0.19], [4.458, 10.137, 12.732], [8.308, 14.618, 12.719], [11.501, 12.293, 2.893], [11.029, 9.428, 8.742], [7.48, 11.251, 0.469], [14.351, 4.734, 11.954], [6.409, 3.796, 2.074], [10.469, 5.489, 13.319], [12.149, 11.65, 14.115], [0.56, 5.161, 8.657], [5.227, 13.447, 10.448], [8.632, 5.873, 9.556], [8.771, 13.175, 8.817], [0.238, 2.329, 5.674], [6.186, 7.264, 0.297], [3.309, 0.072, 6.951], [6.233, 4.997, 5.892], [3.602, 1.93, 3.235], [1.288, 11.618, 1.077], [0.117, 1.443, 9.771], [12.119, 5.527, 6.343], [11.296, 1.575, 7.293], [5.598, 9.166, 4.346], [4.447, 12.826, 3.372], [11.208, 14.295, 5.247], [3.232, 2.791, 7.388], [0.526, 13.984, 4.482], [1.417, 12.382, 8.379], [3.181, 2.146, 11.716], [8.37, 6.803, 3.428], [1.464, 13.008, 12.199], [3.05, 5.786, 13.263], [8.771, 8.75, 13.164], [13.291, 0.336, 2.452], [13.322, 4.298, 1.461], [12.454, 13.101, 9.841], [4.488, 14.178, 14.5], [6.857, 4.201, 12.576], [6.728, 9.769, 9.557], [8.064, 0.099, 2.159], [0.075, 7.788, 14.376], [1.619, 8.631, 10.561], [10.953, 8.267, 1.06], [9.335, 3.006, 4.392]]}}, "run_times": ["melt and quench on a learned NEP in LAMMPS, and an anneal on PET-MAD-S 1.6, 6 runs (100 atoms): 1,093 to 1,481 s each on 4 vCPUs (AMD EPYC).", "r²SCAN+rVV10 relaxation in VASP, 6 runs (100 atoms): 338 to 1,793 s each on 16 vCPUs (AMD EPYC, Intel Xeon).", "r²SCAN response to a field in VASP, 3 runs (100 atoms): 1,926 to 4,438 s each on 16 vCPUs (AMD EPYC, Intel Xeon).", "r²SCAN+rVV10 force constants in VASP, 3 runs (100 atoms): 578 to 994 s each on 16 vCPUs (AMD EPYC, Intel Xeon).", "r²SCAN+rVV10 elastic constants in VASP, 6 runs (100 atoms): 1,130 to 1,704 s each on 16 vCPUs (AMD EPYC, Intel Xeon).", "HSE06 levels in VASP, 4 runs (100 atoms): 217 to 339 s each on 16 vCPUs (AMD EPYC, Intel Xeon).", "r²SCAN optical spectrum in VASP, 4 runs (100 atoms): 605 to 913 s each on 16 vCPUs (AMD EPYC, Intel Xeon).", "r²SCAN response to a field in VASP, with no result: 8,689 s on 16 vCPUs (Intel Xeon)."]}